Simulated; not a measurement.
{"formula": "KCdF3", "space_group": "Pnma", "property": "Seebeck coefficient against doping and temperature", "of": {"carriers": "electrons"}, "method": {"name": "Boltzmann equation at a constant relaxation time, on HSE06's bands with spin–orbit coupling, as our own script fitted them to its levels and r²SCAN's", "program": "The DFT code and BoltzTraP2 26.3.1", "known_error": "In our only tests with gaps over 1 eV in r²SCAN, on three oxides and TiCoSb, whose gaps reach 2.2 eV, it fell short of all 14 measured coefficients, typically by a third. Our checks add no k-points between the lines that a note describes, so a value can occasionally be off by several times what they show, above all where many bands cross near an edge, as in a supercell."}, "notes": ["Each mass is that of one parabolic band with as many electrons and the same conductivity or Seebeck coefficient.", "The values without an axis are for grains of all orientations side by side.", "While one sign of carrier conducts, the coefficient depends on how the relaxation time changes with energy, and not on its length. The second set of values has scattering in proportion to the density of states, which in doped crystals missed measurements by more, nearly always falling short, and sometimes had the wrong sign.", "The highest power factor is sought among the dopings of 10¹⁷ to 10²¹ per cm³ that give the coefficient the carriers' own sign, and leave the Fermi level within 0.5 eV of the gap.", "Doping only moves the Fermi level in the static crystal's bands, which is crude at 10²¹ per cm³. Phonon drag and polarons are left out, and whether the crystal can be so doped or so heated isn't calculated.", "The remaining notes are on the crystal's structure and ground state.", "The gap of a halide in r²SCAN is typically 25 to 35% too narrow, by our tests."], "structure": {"cell": {"a": 6.178, "b": 8.632, "c": 6.064}, "sites": [["K", "4c", 0.0436, 0.25, 0.4894], ["Cd", "4a", 0, 0, 0], ["F", "4c", 0.4753, 0.25, 0.5798], ["F", "8d", 0.2088, 0.5422, 0.707]], "relaxed_in": "r²SCAN", "starting_structure": "a measured one from the Crystallography Open Database"}, "values": {"net_doping_per_cm3": [1e+18, 1e+19, 1e+20, 1e+21], "seebeck_coefficient_microvolt_per_K": {"300 K": [-403, -212, -67, null], "600 K": [-492, -297, -123, null], "900 K": [-545, -348, -164, null]}, "seebeck_coefficient_with_scattering_by_density_of_states_microvolt_per_K": {"300 K": [-360, -173, -45, null], "600 K": [-447, -253, -89, null], "900 K": [-499, -303, -125, null]}, "seebeck_coefficient_by_axis_microvolt_per_K": {"a": {"300 K": [-403, -212, -67, null], "600 K": [-492, -297, -123, null], "900 K": [-545, -348, -164, null]}, "b": {"300 K": [null, null, null, null], "600 K": [null, null, -123, null], "900 K": [-545, -348, -164, null]}, "c": {"300 K": [-403, -212, -67, null], "600 K": [-492, -297, -123, null], "900 K": [-545, -348, -164, null]}}, "conductivity_over_relaxation_time_1e18_per_ohm_m_s": {"300 K": [0.057, 0.56, 5.5, null], "600 K": [0.056, 0.56, 5.5, null], "900 K": [0.055, 0.55, 5.4, null]}, "conductivity_over_relaxation_time_by_axis_1e18_per_ohm_m_s": {"a": {"300 K": [0.057, 0.57, 5.5, null], "600 K": [0.056, 0.56, 5.5, null], "900 K": [0.055, 0.55, 5.4, null]}, "b": {"300 K": [null, null, 5.5, null], "600 K": [null, null, 5.5, null], "900 K": [0.055, 0.55, 5.4, null]}, "c": {"300 K": [0.056, 0.56, 5.5, null], "600 K": [0.055, 0.55, 5.4, null], "900 K": [0.055, 0.55, 5.4, null]}}, "fermi_level_above_the_conduction_band_bottom_eV": {"300 K": [-0.05, 0.01, 0.15, null], "600 K": [-0.17, -0.04, 0.14, null], "900 K": [-0.3, -0.11, 0.12, null]}, "conductivity_mass_in_electron_masses": {"300 K": [0.5, 0.5, 0.51, null], "600 K": [0.51, 0.51, 0.52, null], "900 K": [0.51, 0.51, 0.52, null]}, "seebeck_mass_in_electron_masses": {"300 K": [0.49, 0.49, 0.5, null], "600 K": [0.5, 0.5, 0.5, null], "900 K": [0.5, 0.5, 0.5, null]}, "highest_power_factor_over_relaxation_time_1e10_W_per_m_K2_s": {"300 K": null, "600 K": 8.3, "900 K": 15}, "doping_at_that_power_factor_per_cm3": {"300 K": null, "600 K": 9e+19, "900 K": 2e+20}, "seebeck_coefficient_at_that_power_factor_microvolt_per_K": {"300 K": null, "600 K": -130, "900 K": -133}, "gap_of_these_bands_eV": 5.41}, "ground_state": {"method": "r²SCAN", "program": "dft", "energy_above_hull_meV_per_atom": 0, "magnetic_order": "none"}, "notes_on_the_results": {"notes": ["The bands are r²SCAN's, corrected by a fit to HSE06's own levels at 38 k-points. Near the edges the fit misses a point that is left out of it by about 1 meV, on average.", "The bands have a gap of 5.41 eV, against a gap of 4.10 eV in r²SCAN with spin–orbit coupling.", "Within 0.3 eV of their bottom, the conduction bands have minima at Γ (one valley).", "The sums count the calculated bands' states within 1.2 eV of the band edges, with BoltzTraP2's limit on the Fermi function's argument (fd._FD_XMAX) set to 60. For the second set, our script finds the mean squared velocity at each energy in bins of 0.005 meV, on up to eight randomly shifted k-meshes.", "BoltzTraP2 interpolated the bands from 775 k-points that symmetry leaves distinct, and misses further points near the edges by about 1 meV. The crystal's lattice planes lie up to 8.6 Å apart, so each k-point near a band edge was put on a line of 12 across the zone, at right angles to those planes. As a check, the sums were repeated with lines of half as many, and with a Fourier series that is smoother from one line to the next, each time with other random shifts. That changes the given tables of Seebeck coefficients and conductivities by 5% or less, with a coefficient's size taken as at least 86 μV/K and at most 500. Any that it changes by over 5%, or doesn't give, is null, as is an axis's coefficient wherever its conductivity is. So is any mass or power factor that rests on one, or itself changes by over 10%, or whose best doping isn't settled.", "A Seebeck coefficient is also null where the Fermi level would lie over 0.5 eV beyond the gap, which wasn't calculated."]}, "run_times": {"this_property": ["r²SCAN+SOC single point with band energies, 7 runs (20 atoms, 36 k-points): from 23 s (bands at 8 k-points) to 63 s (bands at 67 k-points) on 16 vCPUs, summing to 4.8 min.", "Gaussian-process model of a hybrid's correction to the bands, 3 runs: 1 to 2 s each on 4 vCPUs (Intel Xeon), summing to 5 s.", "HSE06+SOC single point with band energies, 5 runs (20 atoms, 18 k-points, bands at 6 k-points, light settings): 94 s to 2.6 min each on 32 vCPUs (Intel Xeon), summing to 11 min.", "r²SCAN+SOC single point with band energies, 6 runs (20 atoms, 36 k-points): from 46 s to 2.5 min (both of those: bands at 76 k-points) on 16 vCPUs (Intel Xeon), summing to 10 min.", "BoltzTraP2, band interpolation and Boltzmann transport, 3 runs (20 atoms, 10 bands): from 12 s to 15 s (both of those: 775 irreducible k-points) on 4 vCPUs (AMD EPYC), summing to 40 s.", "BoltzTraP2, band interpolation and search for valleys (20 atoms, 10 bands, 324 irreducible k-points): 3 s on 4 vCPUs (AMD EPYC).", "Together these used 9.8 vCPU-hours."]}}